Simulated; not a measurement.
{"material": "amorphous SiO₂/largely crystalline HfO₂ with an oxide layer of 75% Ga and 25% Tl", "family": "dipole layers between amorphous silica and largely crystalline hafnia", "design": {"dopant": "Tl", "codopant": "Ga", "share": 75}, "added_cations_1e14_per_cm2": {"Ga": 5.44, "Tl": 1.81}, "method": "Learned potentials made this structure. NEP89 quenched the two films, and PET-MAD relaxed them, and then, with every mass set to 25 u, melted the middle of the stack at 5000 K, held it at 3200 K for 4.5 ps, cooled it to 1400 K in 9 ps and then to 100 K, and relaxed it. r²SCAN at 500 eV (PAW, Γ point, dipole correction) then relaxed it for up to 12 steps, towards 0.12 eV/Å. Atoms tagged 0 stayed where the potentials put them, and those tagged 2 moved as one body. The undoped stacks' and crystalline oxides' values were calculated beforehand in the DFT code, with the same PAW files. A threshold shift is the vacuum step of a blank, which is the same stack with a layer of HfO₂, less this stack's.", "check_against_measurements": "This method missed its check: for six elements, differences between mean shifts were 0.32 V off, where 0.25 was allowed and predicting no change gives 0.44. That supports a large change's direction, and not its size. The other quantities are unchecked. No measured shift was compared for Ga. No measured shift was compared for Tl.", "limits": "There is no silicon channel, gate metal or fixed charge, and the layer was put at the interface by hand. The potentials have no explicit long-range electrostatics. PET-MAD's energies favour large dipoles more than r²SCAN's do, so it probably exaggerates differences between layers. The slab's free faces can set its gap. The melt's height is fixed by an assumed volume for each oxide, which the added thickness mostly repeats.", "note": "This is one small glass. Its step scatters from glass to glass by 0.6 to 1.2 V, depending on the layer, so only the mean of many is a prediction. A state's shares are as the DFT code divides it among the atoms, and another division would give other shares.", "zero_of_the_shifts": "The blank only adds HfO₂ to HfO₂, which should shift nothing, yet its vacuum step lies 0.26 ± 0.05 V from that of the stack with no layer, for an unknown cause. So the zero of these shifts is unsure by about that much, and those from the blank were mostly more negative than the measured ones.", "threshold_shift_of_all_cells_V": {"mean": -0.435, "standard_error": 0.077, "cells": 125, "mean_from_the_stack_with_no_layer": -0.174}, "r2SCAN": {"vacuum_step_hafnia_less_silica_eV": -0.89, "slab_gap_eV": 3.987, "highest_filled_state_shares": {"O": 0.7, "Si": 0.0, "Hf": 0.03, "Ga": 0.01, "Tl": 0.26}, "lowest_empty_state_shares": {"O": 0.49, "Si": 0.03, "Hf": 0.14, "Ga": 0.18, "Tl": 0.16}, "threshold_shift_V": -0.654, "largest_force_left_eV_per_angstrom": 0.198, "dopants": {"Ga": {"effective_coordination_number": 4.24, "oxygen_bond_angstrom": 1.88, "share_of_its_oxygens_on_Si": 0.29, "share_of_its_oxygens_on_Hf": 0.71}, "Tl": {"effective_coordination_number": 3.07, "oxygen_bond_angstrom": 2.679, "share_of_its_oxygens_on_Si": 0.57, "share_of_its_oxygens_on_Hf": 0.57}}, "Si_O_Si_bridges": 43, "oxygens_on_one_Si": 10, "O_O_bonds": 0}, "structure_from_the_learned_potentials": {"cell_angstrom": [10.5, 10.5, 29.0], "elements": "O Si Si Si O O O Si O O O O O O O Si O O Si Si O O Si O O Si O O Si O Si O Si O Si O O O Si O O O O O Si Si O O O Si O O O O Si O O Si O O O O O Si O Si O Si Si Si O O O O O Hf O Hf O O Hf Hf Hf Hf Hf O O O Hf O O O O Hf O Hf O O O O O O O O O O O O O Hf O Hf Hf O Hf Hf O O O O Hf Hf O O O Hf O O Hf O Hf Hf Hf O O O Hf O O O O Hf O O O O O O O Ga Tl Tl Ga O Ga O O Ga O Ga O Ga", "tags": "111010100110101011000100100011101000011111101111011010101000010100111010111121111111212121222221221212221222122122211111211122211122221122122121111111111111111111", "positions_angstrom": [[10.093, 8.055, 18.02], [5.724, 9.186, 10.283], [3.453, 7.14, 10.147], [6.634, 8.382, 7.613], [5.308, 1.449, 13.078], [3.826, 2.789, 8.928], [5.746, 0.239, 10.798], [9.465, 2.589, 8.381], [0.504, 2.255, 7.917], [6.574, 5.583, 11.459], [4.09, 6.771, 11.618], [0.215, 10.23, 7.875], [6.251, 8.225, 11.462], [9.564, 5.928, 6.194], [4.296, 8.506, 9.748], [0.152, 10.073, 6.239], [0.042, 3.072, 11.717], [6.669, 2.811, 10.956], [8.408, 1.641, 5.944], [4.251, 2.934, 7.388], [5.741, 6.997, 7.615], [7.639, 10.374, 17.441], [5.97, 5.375, 7.536], [7.142, 5.053, 6.472], [8.892, 6.668, 13.203], [5.689, 0.572, 6.206], [8.088, 7.968, 7.07], [10.138, 7.206, 8.504], [10.422, 1.652, 10.98], [2.042, 3.896, 10.462], [6.149, 4.305, 10.549], [8.391, 1.663, 7.579], [3.472, 4.15, 9.833], [6.766, 9.087, 9.055], [2.854, 0.858, 6.252], [1.548, 0.157, 5.58], [4.211, 0.313, 5.536], [1.162, 0.999, 10.12], [0.294, 7.072, 9.993], [0.702, 2.66, 14.716], [4.591, 4.113, 10.965], [8.661, 9.217, 12.936], [1.873, 7.506, 10.07], [4.683, 4.481, 7.089], [9.654, 7.97, 12.627], [5.681, 6.828, 12.064], [5.841, 6.903, 13.654], [9.274, 2.007, 9.884], [3.076, 2.492, 6.327], [6.333, 1.422, 11.776], [0.135, 5.573, 10.623], [6.43, 4.784, 8.972], [10.004, 8.017, 11.046], [9.149, 4.119, 7.984], [1.219, 4.218, 14.485], [2.651, 0.53, 7.862], [3.55, 5.723, 9.272], [9.586, 7.378, 6.971], [9.504, 0.503, 5.546], [8.792, 3.213, 5.545], [6.974, 1.133, 5.356], [7.691, 5.203, 15.31], [6.045, 9.573, 6.7], [5.858, 1.11, 14.635], [5.433, 1.809, 7.243], [8.686, 4.574, 6.491], [10.244, 0.634, 12.226], [8.946, 0.277, 13.147], [0.884, 4.41, 11.46], [1.196, 0.878, 8.496], [7.766, 1.107, 12.454], [10.424, 8.464, 6.073], [2.72, 4.291, 15.031], [5.198, 0.05, 19.103], [3.283, 7.97, 18.169], [1.431, 6.785, 18.286], [10.197, 1.359, 21.829], [3.14, 4.099, 19.517], [4.957, 5.258, 19.636], [8.457, 5.31, 19.956], [7.088, 3.715, 16.337], [4.96, 6.766, 18.289], [10.178, 4.21, 19.596], [6.814, 9.388, 19.404], [6.697, 5.138, 23.218], [4.843, 2.76, 19.931], [4.949, 9.09, 23.582], [6.98, 5.194, 17.945], [4.949, 7.722, 22.112], [6.532, 10.126, 14.64], [3.193, 3.888, 21.632], [6.697, 6.606, 21.823], [10.201, 3.887, 21.635], [10.197, 5.136, 23.221], [3.195, 1.358, 21.827], [10.235, 9.376, 19.562], [4.944, 3.841, 23.582], [1.45, 9.087, 23.584], [5.056, 3.584, 16.725], [10.196, 6.606, 21.828], [3.068, 0.297, 17.906], [1.449, 3.84, 23.594], [1.446, 1.029, 23.644], [8.447, 1.033, 23.643], [8.866, 2.78, 16.937], [8.444, 6.285, 23.641], [6.704, 3.885, 21.635], [4.948, 1.031, 23.636], [6.734, 7.833, 18.078], [4.948, 2.472, 22.111], [6.705, 9.135, 21.629], [3.335, 9.478, 19.458], [1.447, 7.721, 22.109], [1.446, 6.283, 23.642], [8.448, 7.724, 22.11], [10.396, 7.095, 15.282], [8.57, 0.076, 19.678], [5.027, 8.124, 19.995], [10.158, 5.521, 17.982], [3.046, 5.428, 17.905], [10.197, 10.384, 23.215], [4.642, 1.668, 17.716], [1.269, 2.736, 19.898], [8.587, 2.77, 19.831], [3.199, 6.607, 21.827], [6.7, 10.387, 23.214], [10.199, 9.136, 21.628], [8.432, 7.936, 15.609], [6.635, 3.949, 19.546], [8.471, 8.005, 20.006], [1.446, 2.474, 22.118], [8.449, 2.476, 22.116], [3.196, 10.383, 23.214], [8.452, 3.841, 23.593], [0.087, 1.013, 17.509], [1.438, 5.28, 19.811], [3.196, 5.136, 23.219], [6.701, 1.358, 21.824], [9.234, 0.465, 14.785], [4.949, 6.284, 23.644], [8.451, 9.09, 23.585], [8.463, 6.649, 18.456], [3.196, 9.135, 21.627], [1.505, 7.285, 16.296], [1.418, 10.472, 19.741], [2.919, 2.755, 17.996], [6.668, 2.374, 18.157], [1.395, 7.979, 19.964], [4.65, 1.076, 15.732], [1.614, 1.397, 18.509], [2.566, 0.937, 13.867], [3.772, 8.263, 15.117], [3.84, 4.876, 16.267], [1.386, 4.77, 12.934], [8.391, 1.456, 18.333], [4.834, 6.434, 16.294], [6.905, 2.273, 14.987], [10.068, 1.842, 15.899], [0.118, 5.18, 15.134], [7.474, 6.704, 14.402], [0.441, 8.078, 13.639], [7.888, 9.72, 15.78]]}, "structure_after_r2SCAN": {"cell_angstrom": [10.5, 10.5, 29.0], "elements": "O Si Si Si O O O Si O O O O O O O Si O O Si Si O O Si O O Si O O Si O Si O Si O Si O O O Si O O O O O Si Si O O O Si O O O O Si O O Si O O O O O Si O Si O Si Si Si O O O O O Hf O Hf O O Hf Hf Hf Hf Hf O O O Hf O O O O Hf O Hf O O O O O O O O O O O O O Hf O Hf Hf O Hf Hf O O O O Hf Hf O O O Hf O O Hf O Hf Hf Hf O O O Hf O O O O Hf O O O O O O O Ga Tl Tl Ga O Ga O O Ga O Ga O Ga", "tags": "111010100110101011000100100011101000011111101111011010101000010100111010111121111111212121222221221212221222122122211111211122211122221122122121111111111111111111", "positions_angstrom": [[10.11, 8.726, 17.849], [5.718, 9.228, 10.273], [3.436, 7.191, 10.112], [6.634, 8.382, 7.613], [5.358, 1.655, 12.987], [3.826, 2.789, 8.928], [5.762, 0.284, 10.779], [9.465, 2.589, 8.381], [0.504, 2.255, 7.917], [6.516, 5.629, 11.43], [4.05, 6.816, 11.584], [0.215, 10.23, 7.875], [6.217, 8.272, 11.466], [9.564, 5.928, 6.194], [4.287, 8.56, 9.73], [0.152, 10.073, 6.239], [0.035, 3.139, 11.66], [6.682, 2.868, 10.862], [8.408, 1.641, 5.944], [4.251, 2.934, 7.388], [5.741, 6.997, 7.615], [7.715, 10.851, 17.354], [5.97, 5.375, 7.536], [7.142, 5.053, 6.472], [8.698, 6.854, 13.127], [5.689, 0.572, 6.206], [8.088, 7.968, 7.07], [10.138, 7.206, 8.504], [10.443, 1.696, 10.964], [1.971, 3.949, 10.275], [6.111, 4.345, 10.535], [8.391, 1.663, 7.579], [3.457, 4.189, 9.782], [6.766, 9.087, 9.055], [2.854, 0.858, 6.252], [1.548, 0.157, 5.58], [4.211, 0.313, 5.536], [1.181, 1.018, 10.116], [0.274, 7.143, 10.002], [0.969, 2.685, 14.708], [4.547, 4.129, 10.945], [8.659, 9.364, 12.932], [1.858, 7.558, 10.035], [4.683, 4.481, 7.089], [9.594, 8.077, 12.577], [5.632, 6.868, 12.037], [5.738, 6.926, 13.627], [9.279, 1.997, 9.875], [3.076, 2.492, 6.327], [6.371, 1.501, 11.704], [0.12, 5.67, 10.687], [6.43, 4.784, 8.972], [9.958, 8.131, 10.992], [9.149, 4.119, 7.984], [1.421, 4.254, 14.373], [2.651, 0.53, 7.862], [3.565, 5.771, 9.243], [9.586, 7.378, 6.971], [9.504, 0.503, 5.546], [8.792, 3.213, 5.545], [6.974, 1.133, 5.356], [8.086, 5.632, 15.273], [6.045, 9.573, 6.7], [5.912, 1.474, 14.565], [5.433, 1.809, 7.243], [8.686, 4.574, 6.491], [10.297, 0.712, 12.234], [8.97, 0.414, 13.124], [0.909, 4.45, 11.384], [1.196, 0.878, 8.496], [7.817, 1.228, 12.37], [10.424, 8.464, 6.073], [2.876, 4.549, 14.936], [5.136, 0.713, 18.882], [3.181, 8.643, 17.814], [1.369, 7.472, 18.024], [10.154, 2.106, 21.567], [3.094, 4.784, 19.26], [4.934, 5.944, 19.363], [8.469, 6.088, 19.696], [7.18, 4.146, 16.159], [4.85, 7.449, 18.041], [10.1, 4.959, 19.326], [6.764, 10.056, 19.187], [6.654, 5.885, 22.956], [4.804, 3.458, 19.652], [4.905, 9.837, 23.32], [7.05, 5.738, 17.677], [4.905, 8.469, 21.85], [6.567, 10.483, 14.624], [3.149, 4.634, 21.37], [6.653, 7.352, 21.561], [10.157, 4.634, 21.373], [10.153, 5.883, 22.959], [3.151, 2.105, 21.565], [10.208, 10.167, 19.287], [4.9, 4.587, 23.32], [1.406, 9.833, 23.322], [5.14, 4.138, 16.554], [10.152, 7.353, 21.566], [2.969, 0.944, 17.702], [1.405, 4.586, 23.332], [1.402, 1.776, 23.382], [8.403, 1.78, 23.381], [8.95, 3.176, 16.718], [8.4, 7.031, 23.379], [6.66, 4.632, 21.373], [4.904, 1.778, 23.374], [6.63, 8.46, 17.854], [4.904, 3.218, 21.849], [6.661, 9.882, 21.367], [3.218, 10.111, 19.22], [1.403, 8.468, 21.847], [1.402, 7.03, 23.38], [8.404, 8.47, 21.848], [10.163, 6.932, 15.185], [8.485, 0.81, 19.611], [4.916, 8.802, 19.731], [10.055, 6.184, 17.572], [3.032, 6.069, 17.656], [10.153, 11.13, 22.953], [4.599, 2.266, 17.54], [1.21, 3.476, 19.643], [8.556, 3.513, 19.59], [3.155, 7.354, 21.565], [6.656, 11.133, 22.952], [10.156, 9.882, 21.366], [8.332, 8.201, 15.64], [6.592, 4.614, 19.278], [8.415, 8.743, 19.721], [1.403, 3.221, 21.856], [8.405, 3.222, 21.854], [3.152, 11.13, 22.952], [8.408, 4.588, 23.331], [0.022, 1.363, 17.526], [1.353, 6.013, 19.506], [3.152, 5.882, 22.957], [6.657, 2.104, 21.562], [9.253, 0.688, 14.745], [4.905, 7.03, 23.382], [8.407, 9.836, 23.323], [8.402, 7.381, 18.153], [3.153, 9.882, 21.365], [1.326, 7.537, 15.997], [1.41, 11.213, 19.669], [2.883, 3.401, 17.784], [6.699, 2.929, 17.96], [1.425, 8.747, 19.69], [4.69, 1.533, 15.625], [1.586, 2.065, 18.374], [2.694, 1.145, 13.493], [3.335, 8.578, 14.869], [3.9, 5.4, 16.093], [1.612, 4.698, 12.796], [8.389, 2.055, 18.211], [4.822, 7.002, 16.061], [6.935, 2.689, 14.821], [10.122, 2.067, 15.803], [0.204, 5.108, 14.926], [7.344, 7.036, 14.406], [0.356, 8.012, 13.583], [7.896, 10.019, 15.763]]}, "run_times": ["melt and quench of 2 cells with the learned potential PET-MAD, 64 runs (162 atoms): 3,101 to 7,456 s each on 4 vCPUs (AMD EPYC, Intel Xeon).", "r²SCAN relaxation, 126 runs (162 atoms): 112 to 1,014 s each on 16 vCPUs (AMD EPYC, Intel Xeon).", "HSE06 single point, 4 runs (162 atoms): 435 to 557 s each on 16 vCPUs (AMD EPYC)."]}